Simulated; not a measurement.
{"material": "amorphous Si₆₉Mg₃₁ oxide", "nominal_atomic_percent": {"Mg": 11.52, "O": 62.83, "Si": 25.65}, "how_its_cells_were_made": "The learned potential PET-MAD-S 1.6 cooled 6 melts of about 101 atoms (starting temperature 3600 to 4200 K) at 79 to 93 K/ps, with its pressure corrected to DFT's, to 45% of their starting temperature, and then to 300 K in a few ps. VASP, in r²SCAN+rVV10 without spin, then relaxed each glass's atoms and volume at 0 K. Springs kept the hot anions from pairing. So fast a quench leaves more disorder than a real glass has, and the composition may really crystallise or unmix.", "cell": "Number 3 of 6. One cell's values scatter about the glass's.", "atoms_in_the_cell": {"Mg": 12, "O": 64, "Si": 26}, "structure": {"method": "A learned potential's quench, last relaxed in r²SCAN+rVV10 by our DFT code.", "cubic_cell_side_angstrom": 11.094, "positions_angstrom": {"Mg": [[7.06, 10.15, 9.62], [2.48, 5.83, 6.03], [6.06, 8.33, 7.11], [8.53, 5.05, 7.49], [9.03, 8.33, 6.54], [0.63, 4.93, 9.87], [2.28, 2.31, 10.88], [2.93, 8.88, 6.96], [0.4, 10.21, 8.64], [0.25, 4.05, 6.84], [6.04, 4.45, 9.54], [5.42, 2.99, 6.88]], "O": [[2.41, 4.17, 10.18], [7.56, 6.93, 6.53], [4.39, 8.63, 3.65], [5.72, 3.93, 5.26], [4.52, 10.67, 2.13], [10.78, 3.6, 8.86], [2.21, 8.73, 5.2], [6.18, 7.01, 4.22], [8.77, 7.72, 4.51], [11.03, 8.72, 3.81], [7.61, 9.67, 6.62], [2.71, 6.99, 10.64], [9.46, 3.57, 6.45], [7.99, 5.15, 4.6], [7.44, 5.82, 8.98], [4.73, 9.91, 7.02], [2.95, 4.0, 2.84], [6.2, 0.84, 6.12], [0.39, 3.47, 2.58], [0.63, 10.85, 5.03], [6.65, 3.99, 2.7], [2.09, 10.7, 7.63], [6.54, 8.37, 9.02], [0.04, 2.51, 0.11], [4.11, 11.05, 4.66], [10.22, 6.44, 2.75], [7.16, 3.24, 7.95], [9.15, 8.69, 2.02], [8.8, 2.19, 9.87], [1.19, 1.86, 6.56], [5.65, 10.86, 10.94], [1.69, 6.15, 2.38], [10.93, 5.03, 0.67], [4.47, 7.42, 6.2], [3.85, 1.4, 6.79], [7.47, 0.52, 8.36], [2.07, 4.53, 7.55], [10.48, 2.03, 4.63], [0.43, 6.83, 9.43], [5.33, 6.41, 10.3], [6.05, 2.0, 9.81], [1.77, 7.24, 7.26], [1.42, 9.27, 9.93], [7.71, 7.38, 0.12], [1.88, 1.96, 4.05], [4.5, 8.55, 0.5], [11.01, 0.89, 9.09], [2.16, 10.07, 3.04], [2.52, 2.15, 8.8], [8.86, 0.93, 6.23], [6.75, 9.28, 1.63], [10.41, 6.02, 7.2], [8.97, 3.28, 1.56], [6.93, 4.19, 0.08], [3.61, 6.16, 4.16], [0.42, 7.61, 0.73], [4.19, 6.09, 1.55], [10.6, 8.64, 7.64], [6.65, 1.83, 1.23], [7.9, 2.58, 4.49], [1.33, 4.46, 4.96], [3.99, 1.84, 0.37], [8.51, 9.86, 10.78], [4.51, 3.96, 8.38]], "Si": [[7.45, 2.07, 9.01], [7.56, 0.16, 6.74], [8.1, 8.83, 0.81], [5.49, 1.44, 0.16], [0.26, 7.19, 7.79], [9.14, 2.36, 5.48], [0.78, 1.34, 5.05], [10.42, 2.23, 9.64], [6.87, 7.02, 9.87], [4.18, 7.0, 0.2], [1.3, 7.82, 10.47], [2.94, 3.81, 8.69], [3.74, 10.09, 3.41], [0.28, 6.3, 1.64], [10.52, 3.51, 1.3], [7.3, 3.36, 1.35], [3.17, 5.58, 2.68], [1.24, 9.54, 4.29], [4.7, 0.14, 6.14], [2.35, 1.16, 7.5], [7.56, 6.64, 4.94], [4.65, 7.36, 4.61], [6.95, 3.89, 4.27], [5.35, 9.79, 1.07], [9.78, 7.92, 3.24], [1.61, 3.53, 3.67]]}}, "density": {"method": "The volume that VASP's r²SCAN+rVV10 gave after the learned potential's quench.", "known_error": "It was 4% from the measured density (root mean square) in 45 oxide glasses and dense films.", "g_per_cm3": 2.49}, "thermal_conductivity": {"method": "Calculated by the harmonic theory of Allen and Feldman, in r²SCAN+rVV10 without spin, by our plane-wave PAW DFT code. That relaxed the cell's atoms again at its volume, to 0.003 eV/Å, and found its force constants by perturbation theory, at 500 eV and Γ. They were interpolated to 4×4×4 wavevectors, with the long-ranged forces of the Born charges. A mode's diffusivity sums its couplings to the others by the heat flux, and we gave that sum's delta function a Gaussian's standard deviation of 1.4 meV, which is four spacings of the lower half of the modes. The modes have Bose–Einstein statistics, and the structure is frozen at every temperature. Anharmonicity, the long free paths of sound waves, any electrons' heat and a film's interfaces are left out.", "known_error": "It usually reads low, and it failed its check on films. For about 55 bulk oxide glasses at room temperature, it gave a median 0.8 of the measured value, and 0.65 to 1.1 for eight in ten. About a quarter of those were measured as diffusivities, which we multiplied by our own heat capacities. For 19 oxide and nitride films the median was 0.8 too, but that range was 0.5 to 1.6, and it predicted the changes between one laboratory's films no better than assuming none. In–Zn and In–Ga–Zn oxides read 0.45 to 0.75, and no oxide of Hf or Zr could be checked. Other temperatures are nearly unchecked, and the cold values can be much lower still, as Si₃N₄'s was at 100 K.", "at_300_k_w_per_m_k": 0.966, "along_x_y_and_z_at_300_k_w_per_m_k": [1.09, 0.946, 0.858], "by_temperature_w_per_m_k": {"100 K": 0.475, "150 K": 0.669, "200 K": 0.803, "250 K": 0.897, "300 K": 0.966, "400 K": 1.06, "500 K": 1.12, "600 K": 1.15}}, "dielectric_response": {"method": "Perturbation theory in r²SCAN+rVV10 by our DFT code, on a shifted 2×2×2 mesh, with the ions' part from the harmonic modes at Γ. One soft mode can dominate that part in a cell.", "known_error": "These weren't themselves checked against measurements. In 356 oxide cells both constants were a median 2% above those of a method in VASP, whose static constant erred by about 25% against measured oxides. That one was 1.6 to 1.8 times too high for five of nine films with much La or Zr, and only 0.4 to 0.6 of the four highest measured constants, those of Nb₂O₅, SrTa₂O₆, LaLuO₃ and a bismuth borate.", "electronic_dielectric_constant": 2.35, "static_dielectric_constant": 5.69, "mean_born_charges_e": {"Mg": 2.03, "O": -1.65, "Si": 3.12}}, "run_times": ["r²SCAN+rVV10 relaxation, perturbation theory with a field and Allen–Feldman sums in our DFT code (102 atoms): 505 s on 16 vCPUs (AMD EPYC)."]}